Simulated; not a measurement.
{"formula": "Ba2MgSbAs", "space_group": "Cmc2_1", "property": "effective masses", "method": {"name": "r²SCAN+rVV10 without spin–orbit coupling or phonons, as the bare bands' conductivity masses, averaged over each edge's carriers at 300 K", "program": "The DFT code and BoltzTraP2 26.3.1", "known_error": "In our tests against HSE06 with spin–orbit coupling, r²SCAN's mean masses were 8% off for the electrons of 12 semiconductors and 13% off for the holes of nine, which were mostly too light."}, "notes": ["A carrier's mass is the harmonic mean over directions.", "The distance to the next band is the least at one k-point, among the states within 0.1 eV of the edge.", "Spin–orbit coupling on its heavy atoms can change the masses markedly.", "Coordinates of k are in the reciprocal axes of the conventional cell.", "The remaining notes are on the crystal's structure and ground state.", "Without spin–orbit coupling, a narrow gap in r²SCAN+rVV10 of a compound of Sb, Te, Hg or Tl can be too wide as well as too narrow.", "With spin–orbit coupling a gap in r²SCAN+rVV10 is usually too narrow, so it needn't be nearer the real one than the gap without."], "structure": {"cell": {"a": 4.781, "b": 18.314, "c": 7.948}, "sites": [["Ba", "4a", 0, 0.0312, 0], ["Ba", "4a", 0, 0.1958, 0.2936], ["Mg", "4a", 0, 0.4087, 0.1375], ["Sb", "4a", 0, 0.1695, 0.723], ["As", "4a", 0, 0.4449, 0.7957]], "relaxed_in": "r²SCAN+rVV10", "starting_structure": "a calculated one from the Open Quantum Materials Database"}, "values": {"electron_mass_mₑ": 0.4, "electron_masses_by_direction_mₑ": {"along a": 0.21, "along c": 0.66, "along b": 0.85}, "electron_density_of_states_mass_mₑ": 0.47, "effective_density_of_conduction_states_at_300_K_per_cm3": 8.2e+18, "conduction_bottom_at": "zone-boundary point k = (0, 1, 0)", "distance_to_the_next_conduction_band_eV": 0.86, "hole_mass_mₑ": 0.67, "hole_masses_by_direction_mₑ": {"along a": 0.45, "along b": 0.77, "along c": 1.0}, "hole_density_of_states_mass_mₑ": 0.67, "effective_density_of_valence_states_at_300_K_per_cm3": 1.4e+19, "valence_top_at": "Γ", "distance_to_the_next_valence_band_eV": 0.03}, "ground_state": {"method": "r²SCAN+rVV10", "program": "dft", "energy_above_hull_meV_per_atom": 30, "magnetic_order": "none"}, "run_times": {"this_property": ["r²SCAN+rVV10 single point with band energies, 6 runs (10 atoms, 36 k-points): from 16 s (bands at 40 k-points) to 33 s (bands at 320 k-points) on 16 vCPUs (AMD EPYC), summing to 2.4 min.", "BoltzTraP2, band interpolation and Boltzmann transport (10 atoms, 6 bands, 526 irreducible k-points): 14 s on 4 vCPUs (AMD EPYC).", "Together these used 40 vCPU-minutes."]}}